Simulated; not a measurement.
{"formula": "CrO3", "space_group": "Pnma", "property": "relaxed structure and formation energy", "method": {"name": "r²SCAN+rVV10", "program": "dft", "known_error": "On crystals of molecules or chains in our tests, it missed measured formation enthalpies by 0.07 eV per atom and volumes by 3% on average. Its competing phases and elements may have used any of our builds. Put on one zero, their energies agreed within 0.13 meV per atom in nine of ten, but about one magnetic run in fifty ended in another state."}, "notes": ["The hull is built from a list of measured and predicted phases of these elements, in the same method. Most of those were relaxed by a learned potential and then loosely by DFT, which in a few left the potential's cell as it was.", "In our tests the cohesive energies of 22 transition metals missed by 0.4 eV per atom on average, and a compound carries its elements' errors in proportion.", "A label such as O1 counts that element's sites, in the structure's order.", "The formation energy is relative to antiferromagnetic bcc Cr and O₂ molecules.", "The gap in r²SCAN+rVV10 is typically 20 to 30% too narrow, by our tests."], "values": {"formation_energy_eV_per_atom": -1.637, "energy_above_hull_meV_per_atom": 64, "cohesive_energy_eV_per_atom": 4.71, "band_gap_eV": 1.57, "gap_is_direct": false, "least_direct_gap_eV": 1.58, "density_g_per_cm3": 3.06, "volume_Å3_per_atom": 13.55, "magnetic_order": "none", "dimensions_of_bonding": 1, "is_polar": false, "nearest_neighbours_Å": {"Cr–O": 1.56}, "neighbours": {"Cr": "4 O (2 at 1.56, 1 at 1.72 and 1 at 1.75 Å) [CrO₄ tetrahedron, uneven bonds]", "O1": "2 Cr at 1.72 and 1.75 Å (153° apart)", "O2": "1 Cr at 1.56 Å"}, "shortest_distances_of_other_pairs_Å": {"Cr–Cr": 3.38}, "lowest_mixture_of_other_formulas": [{"formula": "CrO2", "space_group": "P4_2/mnm", "share_of_atoms": 0.75, "formation_energy_eV_per_atom": -2.245, "structure_is_from": "the Materials Project"}, {"formula": "O2", "space_group": "C2/m", "share_of_atoms": 0.25, "formation_energy_eV_per_atom": -0.068, "structure_is_from": "the Materials Project"}], "energy_above_that_mixture_meV_per_atom": 64}, "measured": ["Measured on CrO3 (Ama2): band gap 2.0 eV.", "Measured on CrO3 (Ama2): cohesive energy 1733.6 kJ/mol (298 K).", "Measured on CrO3 (rhombic, Ama2): cohesive energy 4.4911 eV per atom (0 K).", "Measured on CrO3 (Ama2): density 2.74 g/cm³.", "Measured on CrO3 (orthorhombic, Ama2): density 2.81 g/cm³.", "Measured on CrO3 (orthorhombic, Ama2): formation enthalpy -589.5 kJ/mol, or -1.527 eV/atom (298 K).", "Measured on CrO3 (Ama2): formation enthalpy -578 kJ/mol (298 K).", "Measured on CrO3 (Ama2): formation enthalpy -585.8 kJ/mol (298 K).", "Measured on CrO3 (Ama2): optical gap 2.0 eV.", "Measured on CrO3 (Ama2): volume 14.71 Å³/atom (diffraction)."], "structure": {"cell": {"a": 5.573, "b": 7.77, "c": 5.007}, "sites": [["Cr", "4c", 0.2366, 0.25, 0.0595], ["O", "4c", 0.0305, 0.25, 0.3165], ["O", "8d", 0.1988, 0.088, 0.8786]], "relaxed_in": "r²SCAN+rVV10", "before_relaxation": {"source": "a calculated one from the Alexandria database", "space_group": "Pnma", "cell": {"a": 5.761, "b": 8.508, "c": 5.465}, "sites": [["Cr", "4c", 0.247, 0.25, 0.0714], ["O", "4c", 0.0253, 0.25, 0.2898], ["O", "8d", 0.2238, 0.0987, 0.9015]]}}, "notes_on_the_results": {"notes": ["DFT reaches this structure both by itself and after a learned potential has taken the relaxation's first steps. No distortion of lower symmetry was looked for, except any that an order of spins or orbitals brings, so the crystal may be unstable against one.", "Through its 4 O, Cr shares corners with 2 Cr (Cr–O–Cr 153°).", "The strongest bonds, judged by their lengths, form chains, and the shortest contact between those is O–O at 2.87 Å.", "Another structure of this formula, one from the Materials Project in space group Ama2, lies 21 meV per atom below the crystal. That structure has a formation energy of −1.658 eV per atom and 13.7 Å³ per atom, and is listed with 8 atoms in its primitive cell. On its own mesh of k-points, that structure's gap is 2.3 eV in r²SCAN+rVV10.", "No lower state came from starting with parallel or opposed spins.", "The band gap is indirect, from the zone-boundary point k = (0.5, 0, 0) to Γ. The least direct gap lies at Γ. Here k is in the reciprocal axes of the conventional cell."]}, "run_times": {"relaxation_and_ground_state": ["The learned potential PET-OMat, first guess at the structure, which DFT may not use (16 atoms): 11 s on 4 vCPUs (AMD EPYC).", "r²SCAN+rVV10 single point, 3 runs (16 atoms, 36 k-points): from 8 s (light settings) to 20 s (spin-polarised) on 4 vCPUs (AMD EPYC), summing to 43 s.", "r²SCAN+rVV10 single point, 6 runs (spin-polarised, light settings): from 6 s (16 atoms, 72 k-points) to 11 s (32 atoms, 36 k-points) on 16 vCPUs, summing to 50 s.", "r²SCAN+rVV10 relaxation, 3 runs (16 atoms): from 7 s (54 k-points, 2 steps) to 17 s (36 k-points, 12 steps) on 16 vCPUs (AMD EPYC), summing to 31 s.", "r²SCAN+rVV10 relaxation, 2 runs (16 atoms): 12 s (36 k-points, 7 steps) and 19 s (24 k-points, 8 steps) on 4 vCPUs (AMD EPYC).", "r²SCAN+rVV10 single point with band energies (16 atoms, 54 k-points, bands at 72 k-points): 8 s on 16 vCPUs (AMD EPYC).", "r²SCAN+rVV10 single point with band energies (16 atoms, 54 k-points, bands at 15 k-points): 10 s on 4 vCPUs (AMD EPYC).", "Together these used 30 vCPU-minutes."]}}